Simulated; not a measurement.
{"formula": "Sr2IrO4", "space_group": "I4/mmm", "property": "electron–phonon coupling and superconductivity", "method": {"name": "An attempt at harmonic phonons and their coupling to the electrons by linear response in r²SCAN, without spin–orbit coupling", "program": "dft", "known_error": "In our tests, several metals that have been made had an imaginary phonon in PBEsol, and of the 48 that didn't, three had one in r²SCAN."}, "notes": ["The run wasn't on the structure given, but on the one to which it relaxes again in r²SCAN without moments.", "The remaining notes are on the crystal's structure and ground state.", "A real form can lie above another if it is made at high pressure or temperature. DFT can also misrank two forms, as r²SCAN puts rutile above anatase, and hcp Co above bcc.", "Without a U, r²SCAN can turn an insulating oxide or halide with moments into a metal.", "The magnetic orders were compared without spin–orbit coupling, which is strong on Ir, and can change which is lowest.", "r²SCAN can give a metal moments that are too large, or that the real one lacks, and can choose the wrong order."], "caution": "The crystal's structure or ground state is in some doubt; see the notes after the results.", "values": {"electron_phonon_coupling_lambda": null, "superconducting_temperature_K": null}, "structure": {"cell": {"a": 3.913, "c": 12.656}, "sites": [["Sr", "4e", 0, 0, 0.354], ["Ir", "2a", 0, 0, 0], ["O", "4c", 0, 0.5, 0], ["O", "4e", 0, 0, 0.1626]], "relaxed_in": "r²SCAN", "starting_structure": "a calculated one from the Materials Project"}, "ground_state": {"method": "r²SCAN", "program": "dft", "energy_above_hull_meV_per_atom": 26, "magnetic_order": "ferromagnetic", "kind_of_order_is_decided_in_this_method": false}, "notes_on_the_results": {"notes": ["No value is given. The ground state has moments, which a run in PBEsol didn't keep, and this calculation is of the crystal without them.", "In r²SCAN it has an imaginary harmonic phonon, of 17.1i meV at q = (0.5, 0.5, 0) in the reciprocal axes of the cell that is given. The crystal may distort, or be held by its atoms' own motion, or the functional may be wrong. In that phonon, O has 100% of the atoms' mean square displacement. That displacement is 100% in the plane of a and b. Of the mean square motion between O and its nearest neighbours (Ir), nearly all is across the bonds.", "The remaining notes are on the crystal's structure and ground state.", "Another structure of this formula, a measured one (COD 1521812) in space group I4_1/acd, lies 19 meV per atom below the crystal.", "The magnetic order is undecided, since the lowest states are too close to rank with confidence.", "Spin–orbit coupling takes the ground state's density of states at the Fermi level from 0.30 to 0.36 per eV per atom.", "Spin–orbit coupling takes the ground state's largest spin moment from 0.42 to 0.13 μB."]}, "run_times": {"this_property": ["r²SCAN single point, 2 runs (7 atoms): 6 s (100 k-points) and 9 s (972 k-points) on 4 vCPUs (AMD EPYC).", "r²SCAN relaxation (7 atoms, 400 k-points, 5 steps): 14 s on 4 vCPUs (AMD EPYC).", "r²SCAN DFPT electron–phonon coupling with its ground state, Boltzmann resistivity and Eliashberg equations, stopped early after an imaginary phonon (7 atoms, 432 k-points, 16-point q-mesh): 61 s on 60 vCPUs (Intel Xeon).", "Together these used 63 vCPU-minutes."]}}